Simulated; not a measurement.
{"formula": "Ra3Mn2O8", "space_group": "R-3m", "property": "orbital make-up of the electronic states", "method": {"name": "r²SCAN+U (U = 1.7 eV on Mn), with Löwdin's projections of the states", "program": "our DFT code", "known_error": "In our tests on eleven compounds of Cr to Ni, VASP's U, which acts on other orbitals than our DFT code's, gave the d states 1 to 9 points more of the valence edge, in one made the lowest empty state another band's, and moved the d states' centre up by up to 0.4 eV and the anion's p down by up to 0.6 in the five where those were compared, while another choice of orbitals often changes a share by 10 to 60% of itself."}, "notes": ["Our DFT code projects the states on free atoms' orbitals, made orthogonal by Löwdin's method, and our own script averages over energy, so counts and shares are approximate.", "A shell's centre is the mean energy of the middle 80% of its filled states, over all its element's atoms, and its marks are the means around their 10% and 90% points. Its count includes its share of the bonds, so a formally empty shell has one too.", "What a shell has below the lowest energy that is counted, as in the 2s bands of N, O and F, is left out, so its count can be short.", "Energies are from the valence-band top, and states are counted down to −12 eV. A shell may have gaps between its marks, so its centre is a mean and needn't be a level. Weight in a distant band can pull a mark far out, and the centre too.", "The U lowers the filled states of the shell that it acts on and raises the empty ones, so these figures depend on its size.", "The shares of the highest filled and the lowest empty state are means over any states that are degenerate with them. Those within 0.3 eV can differ, since a flatter band nearby can outweigh that state.", "The rest of the states lies in shells that aren't named, such as most elements' outer s, or in no orbital, as between the atoms. Most metals' empty p shells aren't projected on, so their neighbours' counts and shares take in part of that weight.", "The empty d shell of Ra is projected on for the shares, and not for the counts.", "The d shell of Ra is wide enough to take in part of the neighbours' states, so its weight in the filled states can be too high.", "The values leave out spin–orbit coupling.", "The remaining notes are on the crystal's structure and ground state.", "Nearly all the compounds of Ra from which the hull is built are copies of like elements' compounds, so a missing competing phase is likelier than usual.", "In our tests on oxides, the gap in r²SCAN with a U missed measured ones by 0.5 eV on average, and was about as often too wide as too narrow.", "r²SCAN+U can choose the wrong magnetic order, or give one to a crystal that really has none."], "caution": "The crystal's structure or ground state is in some doubt; see the notes after the results.", "values": {"filled_shells": {"Mn 3d": {"electrons_per_atom": 4.8, "centre_eV": -4.24, "lower_mark_eV": -5.5, "upper_mark_eV": -0.9}, "O 2p": {"electrons_per_atom": 5.0, "centre_eV": -2.83, "lower_mark_eV": -4.8, "upper_mark_eV": -1.1}}, "shares_within_0.3_eV_of_the_valence_band_top_percent": {"O 2p": 60, "Mn 3d": 33, "Ra 6d": 3, "the rest": 3}, "shares_within_0.3_eV_of_the_conduction_band_bottom_percent": {"Mn 3d": 51, "O 2p": 37, "Ra 6d": 4, "the rest": 8}, "shares_of_the_highest_filled_state_percent": {"O 2p": 64, "Mn 3d": 32, "Ra 6d": 2, "the rest": 2}, "shares_of_the_lowest_empty_state_percent": {"Mn 3d": 52, "O 2p": 34, "Ra 6d": 5, "the rest": 8}}, "structure": {"cell": {"a": 5.837, "c": 22.016}, "sites": [["Ra", "3a", 0, 0, 0], ["Ra", "6c", 0, 0, 0.2078], ["Mn", "6c", 0, 0, 0.4074], ["O", "6c", 0, 0, 0.3313], ["O", "18h", 0.1579, 0.8421, 0.5662]], "relaxed_in": "r²SCAN+U (U = 1.7 eV on Mn)", "starting_structure": "a guess, made by putting other elements into another crystal's structure, with its cell estimated from like compounds, by learned potentials and a fit to DFT's volumes"}, "ground_state": {"method": "r²SCAN+U", "program": "our DFT code", "energy_above_hull_meV_per_atom": 1, "magnetic_order": "antiferromagnetic"}, "notes_on_the_results": {"notes": ["The remaining notes are on the crystal's structure and ground state.", "The electrons with a U may settle in several states, and this is the lowest that a search found in this cell."]}, "run_times": {"this_property": ["Our DFT code, r²SCAN+U single point with density of states, 2 runs (13 atoms, 5×5×5 k-mesh, 11×11×11 k-mesh for the density of states, spin-polarised): 1.9 to 2.2 min each on 16 vCPUs (Intel Xeon).", "Of these, the runs added for the analysis of the shells (methods run: r²SCAN+U) used 35 vCPU-minutes.", "Of these, the runs added for the analysis of the band edges (methods run: r²SCAN+U) used 31 vCPU-minutes.", "A calculation may also rest on runs that weren't added for it."]}}